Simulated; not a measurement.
{"formula": "ZrO2", "space_group": "P2_1/c", "property": "relaxed structure and ground state", "method": {"name": "r²SCAN", "program": "dft", "in_general": "The crystal is relaxed with density functional theory in a plane-wave PAW code, using r²SCAN, a meta-GGA functional, with spin. DFT starts from a learned potential's guess (PET-MAD or PET-OMat) where that lies near the starting structure, and from the starting structure too where the guess goes far. A few collinear magnetic orders are tried wherever a moment survives, and the relaxation keeps the starting symmetry unless such an order lowers it. All this is at 0 K, for perfectly ordered crystals, without zero-point energy, spin–orbit coupling, a Hubbard U or long-range dispersion forces."}, "values": {"volume_Å3_per_atom": 11.81, "density_g_per_cm3": 5.78, "formation_energy_eV_per_atom": -3.742, "cohesive_energy_eV_per_atom": 7.53, "band_gap_eV": 4.16, "least_direct_gap_eV": 4.2, "magnetic_order": "none"}, "structure": {"cell": {"a": 5.154, "b": 5.226, "c": 5.332, "beta": 99.41}, "sites": [["Zr", "4e", 0.2239, 0.0422, 0.2903], ["O", "4e", 0.0503, 0.7428, 0.5224], ["O", "4e", 0.4313, 0.1673, 0.6551]], "relaxed_in": "r²SCAN", "starting_structure": "a measured one from the Crystallography Open Database", "before_relaxation": {"space_group": "P2_1/c", "cell": {"a": 5.148, "b": 5.21, "c": 5.316, "beta": 99.21}, "sites": [["Zr", "4e", 0.2247, 0.0399, 0.2909], ["O", "4e", 0.051, 0.7401, 0.522], ["O", "4e", 0.432, 0.171, 0.658]]}}, "measured": ["Measured at 298 K: a = 5.148 Å, b = 5.210 Å, c = 5.316 Å and β = 99.21° (Suzuki-Muresan et al., Journal of Applied Crystallography, 2010; COD 2300296). The relaxed volume is 0.7% larger. In the measured cell, the relaxed fractional coordinates put every atom within 0.03 Å of its measured place."], "notes_on_the_results": {"notes": ["Relaxed ZrO₂: space group P2_1/c, 12 atoms in the primitive cell, 11.81 Å³ per atom, 5.78 g/cm³", "Neighbours: Zr has 7 O at 2.05 to 2.27 Å. O1 has 4 Zr at 2.15 to 2.27 Å. O2 has 3 Zr (1 at 2.05, 1 at 2.07 and 1 at 2.16 Å). The shortest Zr–Zr distance is 3.35 Å.", "Formation energy: −3.742 eV per atom, from ω-Zr (space group P6/mmm, lower in r²SCAN than its usual form) and O₂ molecules.", "Magnetism: no moments survive from a start with parallel spins.", "Band gap (r²SCAN): 4.16 eV, indirect, from Γ to the zone-boundary point k = (0.5, 0, 0). The least direct gap is 4.20 eV, at a point near k = (0.45, 0, 0.14). Here k is in the reciprocal axes of the conventional cell."]}, "run_times": {"this_calculation": ["r²SCAN single point, 2 runs (12 atoms): 11 s (280 k-points) and 28 s (72 k-points, spin-polarised) on 4 vCPUs (Intel Xeon).", "r²SCAN relaxation (12 atoms, 72 k-points, 6 steps): 70 s on 4 vCPUs (Intel Xeon).", "r²SCAN single point with band energies (12 atoms, 72 k-points, bands at 148 k-points): 5 s on 16 vCPUs (Intel Xeon).", "r²SCAN single point with band energies, 2 runs (12 atoms, 72 k-points): 6 s (bands at 31 k-points) and 6 s (bands at 10 k-points) on 4 vCPUs (Intel Xeon).", "Together these used 9.4 vCPU-minutes."]}}